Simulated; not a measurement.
{"series": "H at one Si vacancy (at Si85, a vacancy of Si) in a stack of SiO₂ on Si(001) (model 3), by the number of passivating atoms", "what_changes": "the number of passivating atoms", "about": "These values are gathered from the members' own records, and the series may have further members that aren't given here. A pair of members is compared in the methods that have both. The methods disagree on it if two put it in opposite orders, each by more than any stated margin, and it's otherwise too close to tell if one is within that margin. Signs are counted likewise. A percentage is null where the mean size is within the margin. Agreement between methods doesn't show that they're right.", "quantities": [{"quantity": "the binding energy against the free atoms or radicals, in eV, with the Fermi level at mid-gap in Si", "methods_and_checks": ["Plane-wave PAW DFT, with waves that fade out about a cutoff of 510 eV and end at 561, the one k-point (¼, ¼, ¼) and 0.01 eV of Gaussian smearing. The meta-GGA r²SCAN and the screened hybrid HSE06 each relaxed all the atoms, at a fixed lattice. The learned potential PET-MAD proposed the forms. Each defect is in its lowest held charge, and a group such as OH is whole unless a note says otherwise. A layer's band edges are calculated apart, in the same functional on a k-mesh, and lined up by the potential at its inner atoms. They are the bulk material's, and lack a thin layer's confinement, though a monolayer's are those of the lone sheet. A crystal's have r²SCAN's shift from spin–orbit coupling, which nothing else has, and a glass's lie in the tails of its bands. Against 10 measured activation energies of H₂'s reaction with dangling bonds and of the H's loss, with zero-point terms, HSE06 was 0.35 eV off on average (16% of their size). That missed our marks, but beat predicting no change between like cases. The others' mean misses were: HISS 0.36 eV (17%), r²SCAN 0.39 eV (18%). At the Si and Ge of a channel, its barriers counted from H₂ in the gas were on average 0.33 eV too low (21%), and its energies to free an H atom 0.48 eV too high (18%). Some of the measured barriers count from H₂ dissolved in the oxide, which could move that first error by 0.1 eV (6%) either way. Those are all in Si, SiGe, SiC or SiO₂, and no other material's, passivant's or step's energy was checked. r²SCAN's anharmonic X–H stretches were on average 2.6% from 12 measured ones, some of them on free surfaces. That failed our check, as it did no better between like cases than predicting no change. Against 10 measured levels of dangling bonds at Si and SiC under SiO₂, HSE06 was 0.58 eV off on average (28% of the gap). That failed our check, as it did no better between like cases than predicting no change. On Si its +1/0 levels were on average 0.31 eV too low (28%), and its 0/−1 levels 0.13 eV too high (12%). On SiC those of a C adatom over a second-layer C, which may not be the measured centre, were 2.01 eV too high (62%). Against 46 measured levels of main-group defects in bulk crystals, placed in the middle of such stacks' channels, HSE06 gave a value for 43, and was 0.13 eV off on average (7% of the gap). That missed our marks, but beat predicting no change between like cases. Against 24 measured levels of transition metals placed likewise, HSE06 was 0.18 eV off on average (13% of the gap). That passed our check. Against 9 measured levels in insulators, which are less surely assigned, HSE06 gave a value for 7, and was 0.54 eV off on average (8% of the insulator's calculated gap), mostly too low. That missed our marks, but beat predicting no change between like cases. Against 36 measured valence offsets at insulators, HSE06 was 0.73 eV off on average (36% of their size), mostly too low. That missed our marks, but beat predicting no change between like cases. HSE06's isotropic hyperfine couplings were a median of 22% from 9 measured ones. That missed our marks, but beat predicting no change between like cases. For SiO₂ on Si(001) (model 3), the HSE06 barrier for holes from Si into amorphous SiO₂, as a mean over its interfaces, is 0.69 eV (15%) under the median of 4 laboratories' measurements. For SiO₂ on Si(001) (model 3), the HSE06 barrier for electrons from the valence edge of Si into amorphous SiO₂, as a mean over its interfaces, is 0.55 eV (13%) under the median of 2 laboratories' measurements. On SiO₂ on Si(001) (model 3): The disorder of so small a cell leaves a built-in field of about 0.5 V/nm in the film, in HSE06, which shifts its levels with depth."], "members": [{"member": "H", "note": "Bare: In r²SCAN charge +1 lies 0.13 eV lower, by its relaxation alone, once the defect has moved to a site nearby, which isn't counted here. Bare: In r²SCAN charge 0 lies 0.69 eV lower, by its relaxation alone, once the defect has moved to a site nearby, which isn't counted here. Bare: In r²SCAN charge +2 is the lowest in part of the gap, by its relaxation alone, once the defect has moved to a site nearby, which isn't counted here. Bare: In HSE06 these atoms have left their sites in the clean stack, by up to 2.1 Å: in charge 0, −1 and −2, Si95 and Si98. The energies and levels of such a charge include that rearrangement. Bare: In charge −2 the atoms ended in different forms in HSE06 and r²SCAN, so part of their difference is one of structure. With the passivant: In HSE06 these atoms have left their sites in the clean stack, by up to 1.6 Å: in charge 0 and −1, Si95. The energies and levels of such a charge include that rearrangement. With the passivant: In HSE06's charge 0 and −1 the defect's rebonding has left Si103 short of a bond, about 4 Å away and 0.2 Å into the Si from interface 1, Si(001) under SiO₂. In charge 0 an unpaired electron is centred there. A carrier on such an atom counts as staying at the defect, but the place given doesn't follow it there.", "HSE06": 2.87, "HISS": 3.09, "r²SCAN": 3.0}, {"member": "2 H", "note": "Bare: In r²SCAN charge +1 lies 0.15 eV lower, by its relaxation alone, once the defect has moved to a site nearby, which isn't counted here. Bare: In r²SCAN charge 0 lies 0.69 eV lower, by its relaxation alone, once the defect has moved to a site nearby, which isn't counted here. Bare: In r²SCAN charge +2 is the lowest in part of the gap, by its relaxation alone, once the defect has moved to a site nearby, which isn't counted here. Bare: In HSE06 these atoms have left their sites in the clean stack, by up to 2.1 Å: in charge 0, −1 and −2, Si95 and Si98. The energies and levels of such a charge include that rearrangement. Bare: In charge −2 the atoms ended in different forms in HSE06 and r²SCAN, so part of their difference is one of structure. With the passivant: In HSE06 these atoms have left their sites in the clean stack, by up to 1.8 Å: in charge +2 and +1, Si94. The energies and levels of such a charge include that rearrangement.", "HSE06": 5.81, "HISS": 6.08, "r²SCAN": 6.0}, {"member": "3 H", "note": "Bare: In r²SCAN charge +1 lies 0.15 eV lower, by its relaxation alone, once the defect has moved to a site nearby, which isn't counted here. Bare: In r²SCAN charge 0 lies 0.69 eV lower, by its relaxation alone, once the defect has moved to a site nearby, which isn't counted here. Bare: In r²SCAN charge +2 is the lowest in part of the gap, by its relaxation alone, once the defect has moved to a site nearby, which isn't counted here. Bare: In HSE06 these atoms have left their sites in the clean stack, by up to 2.1 Å: in charge 0, −1 and −2, Si95 and Si98. The energies and levels of such a charge include that rearrangement. Bare: In charge −2 the atoms ended in different forms in HSE06 and r²SCAN, so part of their difference is one of structure.", "HSE06": 8.68, "HISS": 9.22, "r²SCAN": 8.94}, {"member": "4 H", "note": "Bare: In r²SCAN charge +1 lies 0.15 eV lower, by its relaxation alone, once the defect has moved to a site nearby, which isn't counted here. Bare: In r²SCAN charge 0 lies 0.69 eV lower, by its relaxation alone, once the defect has moved to a site nearby, which isn't counted here. Bare: In r²SCAN charge +2 is the lowest in part of the gap, by its relaxation alone, once the defect has moved to a site nearby, which isn't counted here. Bare: In HSE06 these atoms have left their sites in the clean stack, by up to 2.1 Å: in charge 0, −1 and −2, Si95 and Si98. The energies and levels of such a charge include that rearrangement. Bare: In charge −2 the atoms ended in different forms in HSE06 and r²SCAN, so part of their difference is one of structure.", "HSE06": 11.82, "HISS": 12.43, "r²SCAN": 12.09}], "agreement": {"margin": 0.05, "all methods": {"on_each_member's_sign": {"agree": 4, "disagree": 0}, "on_each_pair's_order": {"agree": 6, "disagree": 0}}, "HISS against HSE06": {"on_each_member's_sign": {"agree": 4, "disagree": 0}, "on_each_pair's_order": {"agree": 6, "disagree": 0}, "mean_difference": 0.41, "mean_absolute_difference_as_percent_of_the_mean_size": 5.6, "mean_absolute_difference_in_changes_between_members_as_percent_of_their_mean_size": 4.8}, "r²SCAN against HSE06": {"on_each_member's_sign": {"agree": 4, "disagree": 0}, "on_each_pair's_order": {"agree": 6, "disagree": 0}, "mean_difference": 0.212, "mean_absolute_difference_as_percent_of_the_mean_size": 2.9, "mean_absolute_difference_in_changes_between_members_as_percent_of_their_mean_size": 1.6}}}, {"quantity": "the energy that passivation takes up, in eV, with atoms exchanged with their elements and the Fermi level at mid-gap in Si", "methods_and_checks": ["Plane-wave PAW DFT, with waves that fade out about a cutoff of 510 eV and end at 561, the one k-point (¼, ¼, ¼) and 0.01 eV of Gaussian smearing. The meta-GGA r²SCAN and the screened hybrid HSE06 each relaxed all the atoms, at a fixed lattice. The learned potential PET-MAD proposed the forms. Each defect is in its lowest held charge, and a group such as OH is whole unless a note says otherwise. A layer's band edges are calculated apart, in the same functional on a k-mesh, and lined up by the potential at its inner atoms. They are the bulk material's, and lack a thin layer's confinement, though a monolayer's are those of the lone sheet. A crystal's have r²SCAN's shift from spin–orbit coupling, which nothing else has, and a glass's lie in the tails of its bands. Against 10 measured activation energies of H₂'s reaction with dangling bonds and of the H's loss, with zero-point terms, HSE06 was 0.35 eV off on average (16% of their size). That missed our marks, but beat predicting no change between like cases. The others' mean misses were: HISS 0.36 eV (17%), r²SCAN 0.39 eV (18%). At the Si and Ge of a channel, its barriers counted from H₂ in the gas were on average 0.33 eV too low (21%), and its energies to free an H atom 0.48 eV too high (18%). Some of the measured barriers count from H₂ dissolved in the oxide, which could move that first error by 0.1 eV (6%) either way. Those are all in Si, SiGe, SiC or SiO₂, and no other material's, passivant's or step's energy was checked. r²SCAN's anharmonic X–H stretches were on average 2.6% from 12 measured ones, some of them on free surfaces. That failed our check, as it did no better between like cases than predicting no change. Against 10 measured levels of dangling bonds at Si and SiC under SiO₂, HSE06 was 0.58 eV off on average (28% of the gap). That failed our check, as it did no better between like cases than predicting no change. On Si its +1/0 levels were on average 0.31 eV too low (28%), and its 0/−1 levels 0.13 eV too high (12%). On SiC those of a C adatom over a second-layer C, which may not be the measured centre, were 2.01 eV too high (62%). Against 46 measured levels of main-group defects in bulk crystals, placed in the middle of such stacks' channels, HSE06 gave a value for 43, and was 0.13 eV off on average (7% of the gap). That missed our marks, but beat predicting no change between like cases. Against 24 measured levels of transition metals placed likewise, HSE06 was 0.18 eV off on average (13% of the gap). That passed our check. Against 9 measured levels in insulators, which are less surely assigned, HSE06 gave a value for 7, and was 0.54 eV off on average (8% of the insulator's calculated gap), mostly too low. That missed our marks, but beat predicting no change between like cases. Against 36 measured valence offsets at insulators, HSE06 was 0.73 eV off on average (36% of their size), mostly too low. That missed our marks, but beat predicting no change between like cases. HSE06's isotropic hyperfine couplings were a median of 22% from 9 measured ones. That missed our marks, but beat predicting no change between like cases. For SiO₂ on Si(001) (model 3), the HSE06 barrier for holes from Si into amorphous SiO₂, as a mean over its interfaces, is 0.69 eV (15%) under the median of 4 laboratories' measurements. For SiO₂ on Si(001) (model 3), the HSE06 barrier for electrons from the valence edge of Si into amorphous SiO₂, as a mean over its interfaces, is 0.55 eV (13%) under the median of 2 laboratories' measurements. On SiO₂ on Si(001) (model 3): The disorder of so small a cell leaves a built-in field of about 0.5 V/nm in the film, in HSE06, which shifts its levels with depth."], "members": [{"member": "H", "note": "Bare: In r²SCAN charge +1 lies 0.13 eV lower, by its relaxation alone, once the defect has moved to a site nearby, which isn't counted here. Bare: In r²SCAN charge 0 lies 0.69 eV lower, by its relaxation alone, once the defect has moved to a site nearby, which isn't counted here. Bare: In r²SCAN charge +2 is the lowest in part of the gap, by its relaxation alone, once the defect has moved to a site nearby, which isn't counted here. Bare: In HSE06 these atoms have left their sites in the clean stack, by up to 2.1 Å: in charge 0, −1 and −2, Si95 and Si98. The energies and levels of such a charge include that rearrangement. Bare: In charge −2 the atoms ended in different forms in HSE06 and r²SCAN, so part of their difference is one of structure. With the passivant: In HSE06 these atoms have left their sites in the clean stack, by up to 1.6 Å: in charge 0 and −1, Si95. The energies and levels of such a charge include that rearrangement. With the passivant: In HSE06's charge 0 and −1 the defect's rebonding has left Si103 short of a bond, about 4 Å away and 0.2 Å into the Si from interface 1, Si(001) under SiO₂. In charge 0 an unpaired electron is centred there. A carrier on such an atom counts as staying at the defect, but the place given doesn't follow it there.", "HSE06": -0.6, "HISS": -0.83, "r²SCAN": -0.67}, {"member": "2 H", "note": "Bare: In r²SCAN charge +1 lies 0.15 eV lower, by its relaxation alone, once the defect has moved to a site nearby, which isn't counted here. Bare: In r²SCAN charge 0 lies 0.69 eV lower, by its relaxation alone, once the defect has moved to a site nearby, which isn't counted here. Bare: In r²SCAN charge +2 is the lowest in part of the gap, by its relaxation alone, once the defect has moved to a site nearby, which isn't counted here. Bare: In HSE06 these atoms have left their sites in the clean stack, by up to 2.1 Å: in charge 0, −1 and −2, Si95 and Si98. The energies and levels of such a charge include that rearrangement. Bare: In charge −2 the atoms ended in different forms in HSE06 and r²SCAN, so part of their difference is one of structure. With the passivant: In HSE06 these atoms have left their sites in the clean stack, by up to 1.8 Å: in charge +2 and +1, Si94. The energies and levels of such a charge include that rearrangement.", "HSE06": -1.28, "HISS": -1.56, "r²SCAN": -1.33}, {"member": "3 H", "note": "Bare: In r²SCAN charge +1 lies 0.15 eV lower, by its relaxation alone, once the defect has moved to a site nearby, which isn't counted here. Bare: In r²SCAN charge 0 lies 0.69 eV lower, by its relaxation alone, once the defect has moved to a site nearby, which isn't counted here. Bare: In r²SCAN charge +2 is the lowest in part of the gap, by its relaxation alone, once the defect has moved to a site nearby, which isn't counted here. Bare: In HSE06 these atoms have left their sites in the clean stack, by up to 2.1 Å: in charge 0, −1 and −2, Si95 and Si98. The energies and levels of such a charge include that rearrangement. Bare: In charge −2 the atoms ended in different forms in HSE06 and r²SCAN, so part of their difference is one of structure.", "HSE06": -1.89, "HISS": -2.44, "r²SCAN": -1.94}, {"member": "4 H", "note": "Bare: In r²SCAN charge +1 lies 0.15 eV lower, by its relaxation alone, once the defect has moved to a site nearby, which isn't counted here. Bare: In r²SCAN charge 0 lies 0.69 eV lower, by its relaxation alone, once the defect has moved to a site nearby, which isn't counted here. Bare: In r²SCAN charge +2 is the lowest in part of the gap, by its relaxation alone, once the defect has moved to a site nearby, which isn't counted here. Bare: In HSE06 these atoms have left their sites in the clean stack, by up to 2.1 Å: in charge 0, −1 and −2, Si95 and Si98. The energies and levels of such a charge include that rearrangement. Bare: In charge −2 the atoms ended in different forms in HSE06 and r²SCAN, so part of their difference is one of structure.", "HSE06": -2.76, "HISS": -3.38, "r²SCAN": -2.75}], "agreement": {"margin": 0.05, "all methods": {"on_each_member's_sign": {"agree": 4, "disagree": 0}, "on_each_pair's_order": {"agree": 6, "disagree": 0}}, "HISS against HSE06": {"on_each_member's_sign": {"agree": 4, "disagree": 0}, "on_each_pair's_order": {"agree": 6, "disagree": 0}, "mean_difference": -0.42, "mean_absolute_difference_as_percent_of_the_mean_size": 25.7, "mean_absolute_difference_in_changes_between_members_as_percent_of_their_mean_size": 20.3}, "r²SCAN against HSE06": {"on_each_member's_sign": {"agree": 4, "disagree": 0}, "on_each_pair's_order": {"agree": 6, "disagree": 0}, "mean_difference": -0.04, "mean_absolute_difference_as_percent_of_the_mean_size": 2.8, "mean_absolute_difference_in_changes_between_members_as_percent_of_their_mean_size": 3.4}}}, {"quantity": "the level +1/0 with the passivant, in eV over the valence edge of Si", "methods_and_checks": ["Plane-wave PAW DFT, with waves that fade out about a cutoff of 510 eV and end at 561, the one k-point (¼, ¼, ¼) and 0.01 eV of Gaussian smearing. The meta-GGA r²SCAN and the screened hybrid HSE06 each relaxed all the atoms, at a fixed lattice. The learned potential PET-MAD proposed the forms. Each defect is in its lowest held charge, and a group such as OH is whole unless a note says otherwise. A layer's band edges are calculated apart, in the same functional on a k-mesh, and lined up by the potential at its inner atoms. They are the bulk material's, and lack a thin layer's confinement, though a monolayer's are those of the lone sheet. A crystal's have r²SCAN's shift from spin–orbit coupling, which nothing else has, and a glass's lie in the tails of its bands. Against 10 measured activation energies of H₂'s reaction with dangling bonds and of the H's loss, with zero-point terms, HSE06 was 0.35 eV off on average (16% of their size). That missed our marks, but beat predicting no change between like cases. The others' mean misses were: HISS 0.36 eV (17%), r²SCAN 0.39 eV (18%). At the Si and Ge of a channel, its barriers counted from H₂ in the gas were on average 0.33 eV too low (21%), and its energies to free an H atom 0.48 eV too high (18%). Some of the measured barriers count from H₂ dissolved in the oxide, which could move that first error by 0.1 eV (6%) either way. Those are all in Si, SiGe, SiC or SiO₂, and no other material's, passivant's or step's energy was checked. r²SCAN's anharmonic X–H stretches were on average 2.6% from 12 measured ones, some of them on free surfaces. That failed our check, as it did no better between like cases than predicting no change. Against 10 measured levels of dangling bonds at Si and SiC under SiO₂, HSE06 was 0.58 eV off on average (28% of the gap). That failed our check, as it did no better between like cases than predicting no change. On Si its +1/0 levels were on average 0.31 eV too low (28%), and its 0/−1 levels 0.13 eV too high (12%). On SiC those of a C adatom over a second-layer C, which may not be the measured centre, were 2.01 eV too high (62%). Against 46 measured levels of main-group defects in bulk crystals, placed in the middle of such stacks' channels, HSE06 gave a value for 43, and was 0.13 eV off on average (7% of the gap). That missed our marks, but beat predicting no change between like cases. Against 24 measured levels of transition metals placed likewise, HSE06 was 0.18 eV off on average (13% of the gap). That passed our check. Against 9 measured levels in insulators, which are less surely assigned, HSE06 gave a value for 7, and was 0.54 eV off on average (8% of the insulator's calculated gap), mostly too low. That missed our marks, but beat predicting no change between like cases. Against 36 measured valence offsets at insulators, HSE06 was 0.73 eV off on average (36% of their size), mostly too low. That missed our marks, but beat predicting no change between like cases. HSE06's isotropic hyperfine couplings were a median of 22% from 9 measured ones. That missed our marks, but beat predicting no change between like cases. For SiO₂ on Si(001) (model 3), the HSE06 barrier for holes from Si into amorphous SiO₂, as a mean over its interfaces, is 0.69 eV (15%) under the median of 4 laboratories' measurements. For SiO₂ on Si(001) (model 3), the HSE06 barrier for electrons from the valence edge of Si into amorphous SiO₂, as a mean over its interfaces, is 0.55 eV (13%) under the median of 2 laboratories' measurements. On SiO₂ on Si(001) (model 3): The disorder of so small a cell leaves a built-in field of about 0.5 V/nm in the film, in HSE06, which shifts its levels with depth."], "members": [{"member": "H", "note": "Bare: In r²SCAN charge +1 lies 0.13 eV lower, by its relaxation alone, once the defect has moved to a site nearby, which isn't counted here. Bare: In r²SCAN charge 0 lies 0.69 eV lower, by its relaxation alone, once the defect has moved to a site nearby, which isn't counted here. Bare: In r²SCAN charge +2 is the lowest in part of the gap, by its relaxation alone, once the defect has moved to a site nearby, which isn't counted here. Bare: In HSE06 these atoms have left their sites in the clean stack, by up to 2.1 Å: in charge 0, −1 and −2, Si95 and Si98. The energies and levels of such a charge include that rearrangement. Bare: In charge −2 the atoms ended in different forms in HSE06 and r²SCAN, so part of their difference is one of structure. With the passivant: In HSE06 these atoms have left their sites in the clean stack, by up to 1.6 Å: in charge 0 and −1, Si95. The energies and levels of such a charge include that rearrangement. With the passivant: In HSE06's charge 0 and −1 the defect's rebonding has left Si103 short of a bond, about 4 Å away and 0.2 Å into the Si from interface 1, Si(001) under SiO₂. In charge 0 an unpaired electron is centred there. A carrier on such an atom counts as staying at the defect, but the place given doesn't follow it there.", "HSE06": 0.04, "HISS": 0.19, "TASK": -0.66, "r²SCAN": -0.35}, {"member": "2 H", "note": "In HSE06 these two charges are never the lowest together. Bare: In r²SCAN charge +1 lies 0.15 eV lower, by its relaxation alone, once the defect has moved to a site nearby, which isn't counted here. Bare: In r²SCAN charge 0 lies 0.69 eV lower, by its relaxation alone, once the defect has moved to a site nearby, which isn't counted here. Bare: In r²SCAN charge +2 is the lowest in part of the gap, by its relaxation alone, once the defect has moved to a site nearby, which isn't counted here. Bare: In HSE06 these atoms have left their sites in the clean stack, by up to 2.1 Å: in charge 0, −1 and −2, Si95 and Si98. The energies and levels of such a charge include that rearrangement. Bare: In charge −2 the atoms ended in different forms in HSE06 and r²SCAN, so part of their difference is one of structure. With the passivant: In HSE06 these atoms have left their sites in the clean stack, by up to 1.8 Å: in charge +2 and +1, Si94. The energies and levels of such a charge include that rearrangement.", "HSE06": -0.03}, {"member": "3 H", "note": "Bare: In r²SCAN charge +1 lies 0.15 eV lower, by its relaxation alone, once the defect has moved to a site nearby, which isn't counted here. Bare: In r²SCAN charge 0 lies 0.69 eV lower, by its relaxation alone, once the defect has moved to a site nearby, which isn't counted here. Bare: In r²SCAN charge +2 is the lowest in part of the gap, by its relaxation alone, once the defect has moved to a site nearby, which isn't counted here. Bare: In HSE06 these atoms have left their sites in the clean stack, by up to 2.1 Å: in charge 0, −1 and −2, Si95 and Si98. The energies and levels of such a charge include that rearrangement. Bare: In charge −2 the atoms ended in different forms in HSE06 and r²SCAN, so part of their difference is one of structure.", "HSE06": 0.05, "HISS": 0.16, "TASK": -0.19, "r²SCAN": -0.17}]}, {"quantity": "the level 0/−1 with the passivant, in eV over the valence edge of Si", "methods_and_checks": ["Plane-wave PAW DFT, with waves that fade out about a cutoff of 510 eV and end at 561, the one k-point (¼, ¼, ¼) and 0.01 eV of Gaussian smearing. The meta-GGA r²SCAN and the screened hybrid HSE06 each relaxed all the atoms, at a fixed lattice. The learned potential PET-MAD proposed the forms. Each defect is in its lowest held charge, and a group such as OH is whole unless a note says otherwise. A layer's band edges are calculated apart, in the same functional on a k-mesh, and lined up by the potential at its inner atoms. They are the bulk material's, and lack a thin layer's confinement, though a monolayer's are those of the lone sheet. A crystal's have r²SCAN's shift from spin–orbit coupling, which nothing else has, and a glass's lie in the tails of its bands. Against 10 measured activation energies of H₂'s reaction with dangling bonds and of the H's loss, with zero-point terms, HSE06 was 0.35 eV off on average (16% of their size). That missed our marks, but beat predicting no change between like cases. The others' mean misses were: HISS 0.36 eV (17%), r²SCAN 0.39 eV (18%). At the Si and Ge of a channel, its barriers counted from H₂ in the gas were on average 0.33 eV too low (21%), and its energies to free an H atom 0.48 eV too high (18%). Some of the measured barriers count from H₂ dissolved in the oxide, which could move that first error by 0.1 eV (6%) either way. Those are all in Si, SiGe, SiC or SiO₂, and no other material's, passivant's or step's energy was checked. r²SCAN's anharmonic X–H stretches were on average 2.6% from 12 measured ones, some of them on free surfaces. That failed our check, as it did no better between like cases than predicting no change. Against 10 measured levels of dangling bonds at Si and SiC under SiO₂, HSE06 was 0.58 eV off on average (28% of the gap). That failed our check, as it did no better between like cases than predicting no change. On Si its +1/0 levels were on average 0.31 eV too low (28%), and its 0/−1 levels 0.13 eV too high (12%). On SiC those of a C adatom over a second-layer C, which may not be the measured centre, were 2.01 eV too high (62%). Against 46 measured levels of main-group defects in bulk crystals, placed in the middle of such stacks' channels, HSE06 gave a value for 43, and was 0.13 eV off on average (7% of the gap). That missed our marks, but beat predicting no change between like cases. Against 24 measured levels of transition metals placed likewise, HSE06 was 0.18 eV off on average (13% of the gap). That passed our check. Against 9 measured levels in insulators, which are less surely assigned, HSE06 gave a value for 7, and was 0.54 eV off on average (8% of the insulator's calculated gap), mostly too low. That missed our marks, but beat predicting no change between like cases. Against 36 measured valence offsets at insulators, HSE06 was 0.73 eV off on average (36% of their size), mostly too low. That missed our marks, but beat predicting no change between like cases. HSE06's isotropic hyperfine couplings were a median of 22% from 9 measured ones. That missed our marks, but beat predicting no change between like cases. For SiO₂ on Si(001) (model 3), the HSE06 barrier for holes from Si into amorphous SiO₂, as a mean over its interfaces, is 0.69 eV (15%) under the median of 4 laboratories' measurements. For SiO₂ on Si(001) (model 3), the HSE06 barrier for electrons from the valence edge of Si into amorphous SiO₂, as a mean over its interfaces, is 0.55 eV (13%) under the median of 2 laboratories' measurements. On SiO₂ on Si(001) (model 3): The disorder of so small a cell leaves a built-in field of about 0.5 V/nm in the film, in HSE06, which shifts its levels with depth."], "members": [{"member": "H", "note": "Bare: In r²SCAN charge +1 lies 0.13 eV lower, by its relaxation alone, once the defect has moved to a site nearby, which isn't counted here. Bare: In r²SCAN charge 0 lies 0.69 eV lower, by its relaxation alone, once the defect has moved to a site nearby, which isn't counted here. Bare: In r²SCAN charge +2 is the lowest in part of the gap, by its relaxation alone, once the defect has moved to a site nearby, which isn't counted here. Bare: In HSE06 these atoms have left their sites in the clean stack, by up to 2.1 Å: in charge 0, −1 and −2, Si95 and Si98. The energies and levels of such a charge include that rearrangement. Bare: In charge −2 the atoms ended in different forms in HSE06 and r²SCAN, so part of their difference is one of structure. With the passivant: In HSE06 these atoms have left their sites in the clean stack, by up to 1.6 Å: in charge 0 and −1, Si95. The energies and levels of such a charge include that rearrangement. With the passivant: In HSE06's charge 0 and −1 the defect's rebonding has left Si103 short of a bond, about 4 Å away and 0.2 Å into the Si from interface 1, Si(001) under SiO₂. In charge 0 an unpaired electron is centred there. A carrier on such an atom counts as staying at the defect, but the place given doesn't follow it there.", "HSE06": 0.74, "HISS": 1.17, "TASK": 0.5, "r²SCAN": 0.48}, {"member": "2 H", "note": "Bare: In r²SCAN charge +1 lies 0.15 eV lower, by its relaxation alone, once the defect has moved to a site nearby, which isn't counted here. Bare: In r²SCAN charge 0 lies 0.69 eV lower, by its relaxation alone, once the defect has moved to a site nearby, which isn't counted here. Bare: In r²SCAN charge +2 is the lowest in part of the gap, by its relaxation alone, once the defect has moved to a site nearby, which isn't counted here. Bare: In HSE06 these atoms have left their sites in the clean stack, by up to 2.1 Å: in charge 0, −1 and −2, Si95 and Si98. The energies and levels of such a charge include that rearrangement. Bare: In charge −2 the atoms ended in different forms in HSE06 and r²SCAN, so part of their difference is one of structure. With the passivant: In HSE06 these atoms have left their sites in the clean stack, by up to 1.8 Å: in charge +2 and +1, Si94. The energies and levels of such a charge include that rearrangement.", "HSE06": 0.98, "HISS": 1.21, "TASK": 0.89}, {"member": "3 H", "note": "Bare: In r²SCAN charge +1 lies 0.15 eV lower, by its relaxation alone, once the defect has moved to a site nearby, which isn't counted here. Bare: In r²SCAN charge 0 lies 0.69 eV lower, by its relaxation alone, once the defect has moved to a site nearby, which isn't counted here. Bare: In r²SCAN charge +2 is the lowest in part of the gap, by its relaxation alone, once the defect has moved to a site nearby, which isn't counted here. Bare: In HSE06 these atoms have left their sites in the clean stack, by up to 2.1 Å: in charge 0, −1 and −2, Si95 and Si98. The energies and levels of such a charge include that rearrangement. Bare: In charge −2 the atoms ended in different forms in HSE06 and r²SCAN, so part of their difference is one of structure.", "HSE06": 0.85, "HISS": 1.2, "TASK": 0.76, "r²SCAN": 0.62}]}, {"quantity": "the level −1/−2 with the passivant, in eV over the valence edge of Si", "methods_and_checks": ["Plane-wave PAW DFT, with waves that fade out about a cutoff of 510 eV and end at 561, the one k-point (¼, ¼, ¼) and 0.01 eV of Gaussian smearing. The meta-GGA r²SCAN and the screened hybrid HSE06 each relaxed all the atoms, at a fixed lattice. The learned potential PET-MAD proposed the forms. Each defect is in its lowest held charge, and a group such as OH is whole unless a note says otherwise. A layer's band edges are calculated apart, in the same functional on a k-mesh, and lined up by the potential at its inner atoms. They are the bulk material's, and lack a thin layer's confinement, though a monolayer's are those of the lone sheet. A crystal's have r²SCAN's shift from spin–orbit coupling, which nothing else has, and a glass's lie in the tails of its bands. Against 10 measured activation energies of H₂'s reaction with dangling bonds and of the H's loss, with zero-point terms, HSE06 was 0.35 eV off on average (16% of their size). That missed our marks, but beat predicting no change between like cases. The others' mean misses were: HISS 0.36 eV (17%), r²SCAN 0.39 eV (18%). At the Si and Ge of a channel, its barriers counted from H₂ in the gas were on average 0.33 eV too low (21%), and its energies to free an H atom 0.48 eV too high (18%). Some of the measured barriers count from H₂ dissolved in the oxide, which could move that first error by 0.1 eV (6%) either way. Those are all in Si, SiGe, SiC or SiO₂, and no other material's, passivant's or step's energy was checked. r²SCAN's anharmonic X–H stretches were on average 2.6% from 12 measured ones, some of them on free surfaces. That failed our check, as it did no better between like cases than predicting no change. Against 10 measured levels of dangling bonds at Si and SiC under SiO₂, HSE06 was 0.58 eV off on average (28% of the gap). That failed our check, as it did no better between like cases than predicting no change. On Si its +1/0 levels were on average 0.31 eV too low (28%), and its 0/−1 levels 0.13 eV too high (12%). On SiC those of a C adatom over a second-layer C, which may not be the measured centre, were 2.01 eV too high (62%). Against 46 measured levels of main-group defects in bulk crystals, placed in the middle of such stacks' channels, HSE06 gave a value for 43, and was 0.13 eV off on average (7% of the gap). That missed our marks, but beat predicting no change between like cases. Against 24 measured levels of transition metals placed likewise, HSE06 was 0.18 eV off on average (13% of the gap). That passed our check. Against 9 measured levels in insulators, which are less surely assigned, HSE06 gave a value for 7, and was 0.54 eV off on average (8% of the insulator's calculated gap), mostly too low. That missed our marks, but beat predicting no change between like cases. Against 36 measured valence offsets at insulators, HSE06 was 0.73 eV off on average (36% of their size), mostly too low. That missed our marks, but beat predicting no change between like cases. HSE06's isotropic hyperfine couplings were a median of 22% from 9 measured ones. That missed our marks, but beat predicting no change between like cases. For SiO₂ on Si(001) (model 3), the HSE06 barrier for holes from Si into amorphous SiO₂, as a mean over its interfaces, is 0.69 eV (15%) under the median of 4 laboratories' measurements. For SiO₂ on Si(001) (model 3), the HSE06 barrier for electrons from the valence edge of Si into amorphous SiO₂, as a mean over its interfaces, is 0.55 eV (13%) under the median of 2 laboratories' measurements. On SiO₂ on Si(001) (model 3): The disorder of so small a cell leaves a built-in field of about 0.5 V/nm in the film, in HSE06, which shifts its levels with depth."], "members": [{"member": "H", "note": "Bare: In r²SCAN charge +1 lies 0.13 eV lower, by its relaxation alone, once the defect has moved to a site nearby, which isn't counted here. Bare: In r²SCAN charge 0 lies 0.69 eV lower, by its relaxation alone, once the defect has moved to a site nearby, which isn't counted here. Bare: In r²SCAN charge +2 is the lowest in part of the gap, by its relaxation alone, once the defect has moved to a site nearby, which isn't counted here. Bare: In HSE06 these atoms have left their sites in the clean stack, by up to 2.1 Å: in charge 0, −1 and −2, Si95 and Si98. The energies and levels of such a charge include that rearrangement. Bare: In charge −2 the atoms ended in different forms in HSE06 and r²SCAN, so part of their difference is one of structure. With the passivant: In HSE06 these atoms have left their sites in the clean stack, by up to 1.6 Å: in charge 0 and −1, Si95. The energies and levels of such a charge include that rearrangement. With the passivant: In HSE06's charge 0 and −1 the defect's rebonding has left Si103 short of a bond, about 4 Å away and 0.2 Å into the Si from interface 1, Si(001) under SiO₂. In charge 0 an unpaired electron is centred there. A carrier on such an atom counts as staying at the defect, but the place given doesn't follow it there.", "HSE06": 1.54, "HISS": 1.78, "TASK": 1.5, "r²SCAN": 1.25}, {"member": "2 H", "note": "Bare: In r²SCAN charge +1 lies 0.15 eV lower, by its relaxation alone, once the defect has moved to a site nearby, which isn't counted here. Bare: In r²SCAN charge 0 lies 0.69 eV lower, by its relaxation alone, once the defect has moved to a site nearby, which isn't counted here. Bare: In r²SCAN charge +2 is the lowest in part of the gap, by its relaxation alone, once the defect has moved to a site nearby, which isn't counted here. Bare: In HSE06 these atoms have left their sites in the clean stack, by up to 2.1 Å: in charge 0, −1 and −2, Si95 and Si98. The energies and levels of such a charge include that rearrangement. Bare: In charge −2 the atoms ended in different forms in HSE06 and r²SCAN, so part of their difference is one of structure. With the passivant: In HSE06 these atoms have left their sites in the clean stack, by up to 1.8 Å: in charge +2 and +1, Si94. The energies and levels of such a charge include that rearrangement.", "HSE06": 1.27, "HISS": 1.6, "TASK": 1.26, "r²SCAN": 1.03}], "agreement": {"margin": 0.05, "HISS against HSE06": {"on_each_member's_sign": {"agree": 2, "disagree": 0}, "on_each_pair's_order": {"agree": 1, "disagree": 0}, "mean_difference": 0.285, "mean_absolute_difference_as_percent_of_the_mean_size": 20.3, "mean_absolute_difference_in_changes_between_members_as_percent_of_their_mean_size": 33.3}, "TASK against HSE06": {"on_each_member's_sign": {"agree": 2, "disagree": 0}, "on_each_pair's_order": {"agree": 1, "disagree": 0}, "mean_difference": -0.025, "mean_absolute_difference_as_percent_of_the_mean_size": 1.8, "mean_absolute_difference_in_changes_between_members_as_percent_of_their_mean_size": 11.1}, "r²SCAN against HSE06": {"on_each_member's_sign": {"agree": 2, "disagree": 0}, "on_each_pair's_order": {"agree": 1, "disagree": 0}, "mean_difference": -0.265, "mean_absolute_difference_as_percent_of_the_mean_size": 18.9, "mean_absolute_difference_in_changes_between_members_as_percent_of_their_mean_size": 18.5}}}]}